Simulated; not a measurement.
{"material": "amorphous SiO₂/largely crystalline HfO₂ with an oxide layer of W", "family": "dipole layers between amorphous silica and largely crystalline hafnia", "design": {"dopant": "W", "codopant": null, "share": 50}, "added_cations_1e14_per_cm2": {"W": 7.26}, "method": "Learned potentials made this structure. NEP89 quenched the two films, and PET-MAD relaxed them, and then, with every mass set to 25 u, melted the middle of the stack at 5000 K, held it at 3200 K for 4.5 ps, cooled it to 1400 K in 9 ps and then to 100 K, and relaxed it. r²SCAN at 500 eV (PAW, Γ point, dipole correction) then relaxed it for up to 12 steps, towards 0.12 eV/Å. Atoms tagged 0 stayed where the potentials put them, and those tagged 2 moved as one body. The undoped stacks' and crystalline oxides' values were calculated beforehand in the DFT code, with the same PAW files. A threshold shift is the vacuum step of a blank, which is the same stack with a layer of HfO₂, less this stack's.", "check_against_measurements": "This method missed its check: for six elements, differences between mean shifts were 0.32 V off, where 0.25 was allowed and predicting no change gives 0.44. That supports a large change's direction, and not its size. The other quantities are unchecked. No measured shift was compared for W.", "limits": "There is no silicon channel, gate metal or fixed charge, and the layer was put at the interface by hand. The potentials have no explicit long-range electrostatics. PET-MAD's energies favour large dipoles more than r²SCAN's do, so it probably exaggerates differences between layers. The slab's free faces can set its gap. The melt's height is fixed by an assumed volume for each oxide, which the added thickness mostly repeats.", "note": "This is one small glass. Its step scatters from glass to glass by 0.6 to 1.2 V, depending on the layer, so only the mean of many is a prediction. A state's shares are as the DFT code divides it among the atoms, and another division would give other shares.", "zero_of_the_shifts": "The blank only adds HfO₂ to HfO₂, which should shift nothing, yet its vacuum step lies 0.26 ± 0.05 V from that of the stack with no layer, for an unknown cause. So the zero of these shifts is unsure by about that much, and those from the blank were mostly more negative than the measured ones. This layer's mean shift is negative from the blank and positive from the stack with no layer, so the calculation doesn't show which way it moves a threshold.", "threshold_shift_of_all_cells_V": {"mean": -0.239, "standard_error": 0.08, "cells": 127, "mean_from_the_stack_with_no_layer": 0.022}, "r2SCAN": {"vacuum_step_hafnia_less_silica_eV": -1.488, "slab_gap_eV": 2.708, "highest_filled_state_shares": {"O": 0.95, "Si": 0.0, "Hf": 0.05, "W": 0.0}, "lowest_empty_state_shares": {"O": 0.39, "Si": 0.0, "Hf": 0.05, "W": 0.55}, "threshold_shift_V": 0.259, "largest_force_left_eV_per_angstrom": 0.29, "dopants": {"W": {"effective_coordination_number": 4.63, "oxygen_bond_angstrom": 1.842, "share_of_its_oxygens_on_Si": 0.06, "share_of_its_oxygens_on_Hf": 0.67}}, "Si_O_Si_bridges": 47, "oxygens_on_one_Si": 2, "O_O_bonds": 0}, "structure_from_the_learned_potentials": {"cell_angstrom": [10.5, 10.5, 31.0], "elements": "O Si O O Si Si O O O O O Si O Si O Si O O Si O O O O Si Si O Si O Si O Si O O O Si Si O O Si O O O Si O Si O Si Si Si O O O Si Si O O O Si O O O O O O O Si O O O O O O O O O Hf Hf O O O O O O O O Hf O O O O O O O Hf O O O O O O Hf Hf O O O O Hf O Hf Hf O O O Hf Hf O O O O Hf O O O Hf O Hf O O O Hf Hf Hf O Hf O Hf O Hf Hf Hf Hf O O Hf O W O O W O O O O O O W O O O O O O O W O W W O W W O O O O O O", "tags": "10000011001001100010110110111100101010111001000100110000111000100000101021221112222212211222121221111221111112211112122111212222222222111122111111111111111111111111111111111111", "positions_angstrom": [[8.388, 9.418, 9.772], [5.124, 1.172, 6.358], [5.323, 3.706, 8.696], [8.865, 1.651, 6.061], [7.66, 2.62, 6.58], [10.136, 1.412, 7.031], [7.958, 1.212, 12.658], [3.944, 0.37, 10.474], [8.237, 4.099, 6.328], [4.528, 6.225, 8.702], [0.033, 8.444, 12.388], [8.641, 9.618, 8.188], [7.549, 8.554, 5.337], [4.666, 1.476, 11.373], [3.569, 2.58, 11.76], [0.167, 6.698, 8.722], [8.772, 8.165, 7.486], [3.753, 8.69, 9.163], [2.91, 10.013, 9.597], [9.89, 0.076, 7.91], [10.074, 4.266, 10.331], [5.29, 0.984, 12.768], [0.75, 8.021, 7.926], [9.762, 7.216, 11.683], [0.92, 9.781, 12.136], [2.434, 0.303, 8.222], [7.348, 8.59, 10.727], [8.182, 7.482, 11.547], [2.445, 3.447, 11.011], [3.223, 4.438, 10.034], [5.025, 7.752, 8.747], [9.002, 6.321, 5.518], [5.96, 1.933, 10.464], [10.246, 2.674, 8.06], [9.348, 1.671, 12.022], [6.013, 2.256, 8.893], [10.488, 0.576, 12.293], [3.163, 4.462, 7.299], [10.389, 2.806, 9.664], [1.547, 4.261, 12.079], [6.694, 9.565, 11.813], [3.552, 1.296, 5.978], [1.809, 5.321, 6.997], [9.642, 3.096, 16.456], [9.44, 5.14, 6.546], [1.423, 5.681, 8.55], [2.34, 0.419, 6.612], [10.437, 4.391, 11.939], [8.935, 7.883, 5.878], [7.305, 10.165, 7.464], [1.703, 9.711, 10.7], [9.726, 3.122, 12.663], [4.047, 4.688, 8.691], [1.264, 8.144, 6.377], [5.156, 1.198, 7.996], [0.493, 4.634, 6.276], [6.204, 7.913, 9.833], [6.71, 0.237, 12.913], [9.329, 1.81, 10.396], [9.471, 5.82, 8.024], [0.996, 1.225, 6.206], [10.416, 8.448, 5.473], [9.957, 5.825, 12.483], [2.024, 6.709, 6.13], [6.22, 2.295, 5.868], [6.49, 9.203, 6.415], [7.465, 2.416, 8.184], [5.609, 8.139, 7.271], [10.389, 7.124, 10.21], [2.268, 9.375, 6.09], [1.429, 2.486, 10.135], [5.518, 10.246, 5.681], [4.379, 4.987, 25.613], [2.649, 3.138, 20.141], [6.863, 10.236, 23.846], [8.338, 3.236, 25.233], [6.635, 4.709, 19.839], [8.055, 1.704, 21.382], [3.048, 8.281, 21.315], [1.613, 3.233, 23.847], [4.381, 8.485, 25.61], [6.86, 3.237, 23.85], [9.586, 3.244, 23.645], [4.381, 1.486, 25.61], [5.488, 8.596, 21.966], [5.748, 4.987, 24.14], [4.339, 10.238, 23.653], [5.535, 3.074, 20.251], [0.148, 10.024, 15.955], [1.614, 6.732, 23.849], [1.939, 1.481, 25.66], [9.633, 1.488, 25.599], [10.343, 10.345, 19.681], [0.5, 4.983, 24.132], [7.943, 8.807, 16.604], [7.193, 8.487, 25.661], [1.938, 4.98, 25.662], [2.971, 7.85, 18.559], [2.576, 10.272, 19.673], [1.038, 7.626, 15.674], [9.51, 9.632, 17.712], [0.503, 8.482, 24.13], [4.335, 6.738, 23.655], [5.429, 4.903, 22.02], [7.575, 4.194, 18.125], [8.471, 8.118, 19.024], [4.032, 3.274, 21.603], [3.065, 5.244, 21.433], [4.139, 9.407, 18.149], [0.503, 1.482, 24.129], [7.194, 1.485, 25.66], [6.424, 6.611, 20.568], [5.605, 10.419, 16.895], [1.436, 1.515, 20.11], [4.482, 6.757, 21.597], [1.939, 8.484, 25.661], [0.378, 8.876, 21.808], [6.862, 6.736, 23.851], [1.616, 10.233, 23.844], [1.43, 4.817, 20.332], [7.512, 10.222, 20.2], [6.984, 2.51, 15.849], [9.632, 4.988, 25.606], [9.468, 3.287, 21.584], [9.634, 8.484, 25.601], [8.339, 6.734, 25.234], [4.334, 3.241, 23.655], [9.586, 6.737, 23.645], [7.192, 4.986, 25.663], [3.084, 3.232, 25.239], [8.34, 10.234, 25.231], [5.751, 1.485, 24.139], [9.589, 10.236, 23.645], [3.086, 10.232, 25.237], [2.895, 1.36, 21.744], [1.481, 6.72, 17.521], [0.174, 1.426, 21.872], [3.954, 10.169, 21.54], [3.085, 6.732, 25.239], [5.752, 8.486, 24.138], [9.359, 10.216, 21.523], [2.293, 4.732, 18.154], [4.233, 5.812, 13.517], [1.362, 8.581, 20.041], [8.194, 8.512, 21.747], [7.19, 8.265, 20.232], [0.104, 5.272, 17.3], [4.994, 0.307, 19.842], [8.007, 2.618, 17.187], [4.872, 5.409, 18.889], [0.986, 6.605, 19.678], [5.696, 8.613, 19.214], [4.984, 8.087, 16.724], [8.752, 0.939, 17.487], [6.011, 7.721, 14.589], [4.154, 4.789, 17.356], [1.777, 3.515, 15.65], [0.083, 3.237, 19.905], [1.789, 9.902, 13.536], [8.143, 4.536, 21.002], [3.254, 8.123, 14.609], [6.931, 1.864, 18.708], [2.798, 9.895, 16.522], [6.497, 1.32, 20.334], [3.047, 6.065, 16.242], [1.673, 9.254, 15.294], [6.349, 9.128, 15.889], [0.545, 8.463, 18.093], [4.413, 6.756, 14.917], [0.869, 3.557, 17.08], [5.325, 5.376, 16.061], [1.32, 2.052, 18.029], [0.368, 4.752, 22.013], [4.344, 3.099, 17.268], [6.79, 10.193, 14.43], [5.473, 1.379, 22.023]]}, "structure_after_r2SCAN": {"cell_angstrom": [10.5, 10.5, 31.0], "elements": "O Si O O Si Si O O O O O Si O Si O Si O O Si O O O O Si Si O Si O Si O Si O O O Si Si O O Si O O O Si O Si O Si Si Si O O O Si Si O O O Si O O O O O O O Si O O O O O O O O O Hf Hf O O O O O O O O Hf O O O O O O O Hf O O O O O O Hf Hf O O O O Hf O Hf Hf O O O Hf Hf O O O O Hf O O O Hf O Hf O O O Hf Hf Hf O Hf O Hf O Hf Hf Hf Hf O O Hf O W O O W O O O O O O W O O O O O O O W O W W O W W O O O O O O", "tags": "10000011001001100010110110111100101010111001000100110000111000100000101021221112222212211222121221111221111112211112122111212222222222111122111111111111111111111111111111111111", "positions_angstrom": [[8.424, 9.38, 9.766], [5.124, 1.172, 6.358], [5.323, 3.706, 8.696], [8.865, 1.651, 6.061], [7.66, 2.62, 6.58], [10.136, 1.412, 7.031], [8.14, 1.014, 12.62], [3.931, 0.357, 10.526], [8.237, 4.099, 6.328], [4.528, 6.225, 8.702], [0.042, 8.404, 12.38], [8.641, 9.618, 8.188], [7.549, 8.554, 5.337], [4.713, 1.455, 11.397], [3.628, 2.574, 11.779], [0.167, 6.698, 8.722], [8.772, 8.165, 7.486], [3.753, 8.69, 9.163], [2.922, 10.016, 9.59], [9.89, 0.076, 7.91], [10.08, 4.18, 10.351], [5.424, 0.986, 12.774], [0.75, 8.021, 7.926], [9.758, 7.17, 11.69], [1.049, 9.657, 12.112], [2.434, 0.303, 8.222], [7.366, 8.542, 10.679], [8.183, 7.463, 11.555], [2.504, 3.438, 11.019], [3.249, 4.46, 10.053], [5.025, 7.752, 8.747], [9.002, 6.321, 5.518], [5.982, 1.904, 10.455], [10.246, 2.674, 8.06], [9.547, 1.542, 12.066], [6.013, 2.256, 8.893], [10.745, 0.516, 12.434], [3.163, 4.462, 7.299], [10.464, 2.746, 9.666], [1.576, 4.239, 12.077], [6.638, 9.559, 11.667], [3.552, 1.296, 5.978], [1.809, 5.321, 6.997], [10.477, 2.287, 16.026], [9.44, 5.14, 6.546], [1.423, 5.681, 8.55], [2.34, 0.419, 6.612], [10.458, 4.331, 11.947], [8.935, 7.883, 5.878], [7.305, 10.165, 7.464], [1.682, 9.652, 10.613], [9.816, 3.026, 12.686], [4.047, 4.688, 8.691], [1.264, 8.144, 6.377], [5.156, 1.198, 7.996], [0.493, 4.634, 6.276], [6.238, 7.847, 9.794], [6.806, 0.154, 12.819], [9.534, 1.658, 10.438], [9.471, 5.82, 8.024], [0.996, 1.225, 6.206], [10.416, 8.448, 5.473], [9.957, 5.769, 12.481], [2.024, 6.709, 6.13], [6.22, 2.295, 5.868], [6.49, 9.203, 6.415], [7.465, 2.416, 8.184], [5.609, 8.139, 7.271], [10.382, 7.078, 10.218], [2.268, 9.375, 6.09], [1.524, 2.487, 10.099], [5.518, 10.246, 5.681], [5.108, 4.169, 25.248], [3.315, 2.381, 19.779], [7.593, 9.418, 23.481], [9.068, 2.418, 24.868], [7.385, 3.79, 19.324], [8.808, 0.774, 21.14], [3.792, 7.497, 20.939], [2.343, 2.415, 23.482], [5.11, 7.667, 25.245], [7.59, 2.419, 23.485], [10.315, 2.427, 23.28], [5.111, 0.668, 25.245], [6.252, 7.763, 21.6], [6.478, 4.169, 23.775], [5.068, 9.42, 23.288], [6.157, 2.279, 19.964], [0.796, 9.39, 15.72], [2.343, 5.915, 23.484], [2.668, 0.663, 25.295], [10.363, 0.67, 25.234], [11.06, 9.546, 19.361], [1.229, 4.166, 23.767], [8.617, 8.315, 16.078], [7.922, 7.669, 25.296], [2.667, 4.163, 25.297], [3.606, 7.096, 18.158], [3.279, 9.481, 19.312], [1.702, 7.012, 15.313], [10.148, 8.916, 17.387], [1.232, 7.664, 23.765], [5.064, 5.92, 23.29], [6.103, 4.134, 21.681], [8.458, 3.625, 17.632], [8.997, 7.33, 18.507], [4.678, 2.571, 21.259], [3.757, 4.502, 21.014], [4.769, 8.701, 17.844], [1.233, 0.664, 23.764], [7.923, 0.667, 25.295], [7.246, 5.72, 20.128], [6.306, 9.76, 16.798], [2.16, 0.732, 19.745], [5.234, 5.954, 21.204], [2.668, 7.666, 25.296], [1.104, 8.058, 21.466], [7.592, 5.918, 23.486], [2.345, 9.416, 23.479], [2.093, 4.032, 19.944], [8.162, 9.448, 19.702], [7.789, 1.719, 15.597], [10.361, 4.17, 25.241], [10.171, 2.436, 21.218], [10.363, 7.667, 25.236], [9.069, 5.916, 24.869], [5.063, 2.424, 23.29], [10.316, 5.919, 23.28], [7.921, 4.168, 25.298], [3.813, 2.414, 24.874], [9.069, 9.417, 24.866], [6.48, 0.668, 23.774], [10.319, 9.419, 23.28], [3.815, 9.414, 24.871], [3.654, 0.574, 21.348], [2.139, 6.005, 17.107], [0.927, 0.63, 21.512], [4.698, 9.373, 21.177], [3.815, 5.914, 24.874], [6.481, 7.669, 23.773], [10.071, 9.403, 21.168], [3.058, 3.988, 17.717], [4.929, 5.309, 13.102], [2.056, 7.775, 19.688], [8.911, 7.719, 21.275], [7.824, 7.444, 19.823], [0.864, 4.479, 16.851], [5.709, -0.386, 19.461], [8.873, 1.951, 16.871], [5.628, 4.651, 18.487], [1.666, 5.814, 19.28], [6.203, 7.773, 18.993], [5.618, 7.491, 16.354], [9.531, 0.283, 17.348], [6.653, 7.242, 14.211], [4.907, 4.18, 16.895], [2.602, 2.732, 15.213], [0.761, 2.429, 19.517], [2.175, 9.493, 13.298], [8.762, 3.583, 20.631], [3.878, 7.6, 14.209], [7.838, 1.451, 18.574], [3.45, 9.277, 16.214], [7.231, 0.545, 20.026], [3.738, 5.436, 15.818], [2.305, 8.663, 14.987], [6.941, 8.613, 15.563], [1.136, 7.681, 17.762], [5.073, 6.244, 14.51], [1.705, 2.792, 16.651], [6.055, 4.878, 15.64], [2.112, 1.309, 17.643], [1.067, 3.924, 21.633], [5.171, 2.509, 16.714], [6.943, 9.872, 14.232], [6.264, 0.497, 21.683]]}, "run_times": ["melt and quench of 2 cells with the learned potential PET-MAD, 64 runs (176 atoms): 2,266 to 5,828 s each on 4 vCPUs (AMD EPYC, Intel Xeon).", "r²SCAN relaxation, 126 runs (176 atoms): 113 to 816 s each on 16 vCPUs (AMD EPYC, Intel Xeon).", "HSE06 single point, 4 runs (176 atoms): 574 to 992 s each on 16 vCPUs (AMD EPYC, Intel Xeon).", "r²SCAN relaxation (176 atoms): 554 s on 16 vCPUs (AMD EPYC)."]}